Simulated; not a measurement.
{"material": "amorphous Ge₂₀Sb₂₀Sn₁₃S₄₇", "family": "selector and phase-change alloys", "design": {"base": "S", "second": "Sn", "second_percent": 13, "third": "Sb", "third_percent": 20, "fourth": "Ge", "fourth_percent": 20}, "nominal_atomic_percent": {"Ge": 20.0, "S": 47.0, "Sb": 20.0, "Sn": 13.0}, "method": "One cell of this glass, which learned potentials quenched from the melt and DFT then relaxed. One cell's values scatter about the glass's. The melts were cooled under a load, which was chosen to bring six trial glasses near their measured densities. So fast a quench leaves more disorder than a real glass has, and the composition may really crystallise or unmix. VASP then calculated the cells in r²SCAN+rVV10 at one k-point, without spin. A cell counts as relaxed if no force is over 0.15 eV/Å. A learned potential proposes how the ions follow a strain or a field, and directions in which it slides are pinned. That can leave one cell's modulus a fifth too high. The moduli are Voigt's averages, an upper bound. Neighbours are counted within 0.4 Å of the sum of their covalent radii but not across four-membered rings, and their means are over the atoms. The mean bond length averages each kind of bond's median. The formation energy is from the elements' crystals and molecules, whose runs had their own cutoff and k-meshes, with no correction. The electrons' responses are plain r²SCAN's. The spectrum is of independent electrons on a finer mesh, with the empty bands raised by HSE06's shift. Tauc's line is fitted where α is 100,000 to 400,000 per cm. The index is at 1550 nm, from that spectrum alone. The index leaves out the defects' absorption, below the Tauc gap or under 0.25 eV in r²SCAN. A nearly gapless cell's index can be a fifth from the others'.", "check_against_measurements": {"summary": "Against measurements on chalcogenide films and glasses, this method's mean error, and its root-mean-square error in a change, were: density 3% low and 4% (32 cases, and 1 with no value); Young's modulus 14% low and 20% (32 cases); index 7% high and 11% (18 cases); dielectric constant κ 4% high and 24% (8 cases, and 2 with no value); Tauc gap 22% low and 29% (27 cases). Over amorphous materials of all sorts, they were 1% high and 2% for 50 bond lengths, and 1% high and 13% for 53 coordination numbers. Between like materials the Tauc gap did no better than predicting no change. There were too few cases to judge dielectric constant κ. No formation energy or thermal conductivity was compared.", "properties": {"density": {"bar": "met", "least_change_taken_as_resolved": "10%"}, "Young's modulus": {"bar": "missed, with an error in a change of 20%, against a bar of 13% and 44% for predicting no change", "least_change_taken_as_resolved": "22%"}, "refractive index": {"bar": "missed, with an error in a change of 11%, against a bar of 3.5% and 22% for predicting no change", "least_change_taken_as_resolved": "13%"}, "mean bond length": {"bar": "missed, with an error in a change of 2.7% among films, against a bar of 2% and 22% for predicting no change", "least_change_taken_as_resolved": "4%"}, "mean coordination number": {"bar": "missed, with an error in a change of 13% (15% among films), against a bar of 10% and 69% for predicting no change", "least_change_taken_as_resolved": "17%"}}, "failed": {"Tauc gap, between like materials": "an error in a change of 29%, against a bar of 9% and 24% for predicting no change"}}, "atoms_in_the_cell": {"Ge": 20, "S": 47, "Sb": 20, "Sn": 13}, "density_g_per_cm3": 4.391, "youngs_modulus_gpa": 26.494, "mean_coordination": 2.9, "mean_bond_length_angstrom": 2.529, "formation_energy_ev_per_atom": -0.208, "static_dielectric_constant": 25.839, "refractive_index": 3.443, "tauc_gap_ev": 0.965, "bulk_modulus_gpa": 21.805, "shear_modulus_gpa": 10.21, "electronic_dielectric_constant": 11.204, "hse06_gap_between_levels_at_gamma_ev": 0.767, "failures": [], "structure_from_the_learned_potential": {"cubic_cell_side_angstrom": 13.78, "positions_angstrom": {"Ge": [[8.99, 13.431, 13.282], [2.83, 5.185, 3.112], [11.358, 7.645, 12.795], [2.716, 2.574, 5.64], [10.004, 7.083, 3.635], [1.974, 8.498, 1.833], [11.65, 9.828, 6.485], [7.268, 7.926, 11.742], [0.058, 11.794, 3.874], [9.859, 10.456, 11.193], [5.034, 6.366, 1.587], [2.558, 2.645, 12.139], [8.629, 4.469, 10.718], [11.402, 10.229, 2.369], [8.447, 5.431, 2.817], [8.328, 12.885, 5.094], [5.148, 8.502, 12.931], [11.192, 0.141, 3.046], [5.563, 0.395, 5.956], [1.196, 2.385, 1.576]], "S": [[1.39, 0.302, 2.209], [10.08, 1.028, 11.788], [13.015, 4.212, 7.686], [4.169, 10.48, 12.392], [1.237, 4.22, 11.306], [7.504, 2.699, 9.621], [4.521, 1.98, 7.197], [5.835, 8.598, 1.242], [6.831, 6.16, 10.384], [13.287, 8.15, 6.839], [1.783, 10.729, 2.763], [8.921, 3.553, 3.892], [12.681, 9.766, 4.259], [11.283, 8.745, 10.82], [10.615, 11.827, 9.668], [12.426, 12.332, 1.96], [1.916, 6.185, 7.559], [7.213, 4.817, 6.842], [7.761, 9.809, 10.547], [3.663, 4.698, 5.282], [0.225, 10.735, 13.046], [6.108, 5.003, 0.032], [1.756, 7.23, 3.775], [11.902, 5.567, 12.277], [3.006, 3.202, 0.494], [6.408, 6.123, 3.544], [13.259, 2.74, 0.185], [4.317, 2.807, 10.8], [10.368, 6.552, 5.819], [13.187, 11.491, 7.387], [11.015, 1.399, 8.316], [2.232, 11.012, 9.352], [7.737, 1.044, 6.096], [11.943, 6.609, 2.61], [12.241, 1.93, 3.713], [6.281, 13.332, 10.757], [0.846, 0.98, 8.622], [10.069, 11.264, 13.263], [1.809, 0.503, 12.024], [5.092, 7.796, 7.65], [10.014, 5.175, 8.945], [2.458, 12.92, 6.275], [4.973, 0.304, 0.102], [3.521, 6.982, 12.835], [9.946, 0.939, 1.377], [0.941, 3.752, 3.331], [10.575, 12.85, 4.899]], "Sb": [[6.334, 1.327, 1.908], [1.601, 3.606, 8.035], [9.148, 0.454, 9.553], [8.839, 9.431, 2.959], [13.155, 8.935, 0.667], [6.362, 1.789, 11.771], [7.459, 9.047, 5.444], [7.549, 12.521, 2.557], [2.577, 7.549, 10.628], [9.58, 4.21, 6.433], [8.215, 11.215, 7.13], [4.307, 9.781, 9.905], [4.082, 5.911, 8.844], [4.843, 11.663, 2.757], [13.435, 0.615, 10.764], [4.748, 9.973, 5.053], [8.53, 4.886, 0.237], [4.191, 0.569, 3.706], [5.411, 11.8, 7.187], [8.914, 7.733, 0.054]], "Sn": [[13.235, 11.318, 10.328], [1.767, 10.425, 6.823], [3.284, 13.653, 8.748], [6.356, 12.075, 12.993], [13.279, 6.156, 4.883], [7.626, 7.193, 7.947], [11.767, 3.333, 9.827], [11.21, 3.337, 1.842], [2.21, 12.221, 0.464], [13.446, 6.62, 8.912], [0.326, 5.207, 13.499], [6.096, 3.749, 4.726], [13.758, 0.008, 6.215]]}}, "structure_relaxed_by_dft": {"cubic_cell_side_angstrom": 13.792, "positions_angstrom": {"Ge": [[8.965, 13.492, 13.289], [2.9, 5.13, 3.198], [11.367, 7.677, 12.863], [2.703, 2.576, 5.71], [10.092, 7.047, 3.581], [2.01, 8.45, 1.774], [11.653, 9.886, 6.433], [7.181, 7.942, 11.796], [0.14, 11.825, 3.795], [9.897, 10.463, 11.247], [5.008, 6.272, 1.526], [2.501, 2.667, 12.142], [8.68, 4.517, 10.681], [11.441, 10.267, 2.421], [8.508, 5.334, 2.806], [8.388, 12.959, 5.129], [5.064, 8.595, 13.012], [11.237, 0.203, 3.051], [5.582, 0.413, 5.997], [1.186, 2.375, 1.62]], "S": [[1.442, 0.284, 2.2], [10.068, 1.053, 11.791], [12.98, 4.238, 7.908], [4.143, 10.562, 12.434], [1.191, 4.28, 11.36], [7.494, 2.716, 9.649], [4.476, 1.902, 7.331], [5.726, 8.644, 1.323], [6.76, 6.175, 10.396], [13.281, 8.207, 6.91], [1.834, 10.741, 2.618], [8.902, 3.492, 3.992], [12.758, 9.777, 4.26], [11.331, 8.763, 10.877], [10.593, 11.843, 9.684], [12.447, 12.374, 1.943], [1.85, 6.188, 7.592], [7.172, 4.904, 6.868], [7.794, 9.818, 10.63], [3.664, 4.76, 5.438], [0.134, 10.719, 13.02], [6.158, 4.951, 13.757], [1.851, 7.24, 3.765], [11.935, 5.608, 12.341], [2.982, 3.191, 0.494], [6.444, 6.081, 3.463], [13.242, 2.748, 0.243], [4.3, 2.784, 10.838], [10.409, 6.573, 5.775], [13.177, 11.555, 7.298], [10.946, 1.533, 8.35], [2.263, 10.623, 9.035], [7.766, 1.061, 6.23], [12.116, 6.603, 2.677], [12.331, 1.948, 3.77], [6.32, 13.325, 10.853], [0.827, 0.976, 8.473], [10.021, 11.274, 13.306], [1.641, 0.571, 11.961], [5.0, 7.901, 7.756], [9.9, 5.465, 8.905], [2.515, 12.896, 6.157], [4.975, 0.339, 0.114], [3.507, 6.985, 12.854], [9.988, 1.033, 1.416], [0.966, 3.759, 3.389], [10.629, 12.898, 4.902]], "Sb": [[6.462, 1.274, 1.909], [1.594, 3.58, 8.087], [9.03, 0.598, 9.545], [8.816, 9.388, 2.821], [13.151, 8.937, 0.722], [6.287, 1.744, 11.926], [7.487, 8.978, 5.353], [7.653, 12.476, 2.594], [2.613, 7.63, 10.671], [9.548, 4.251, 6.503], [8.291, 11.13, 7.049], [4.457, 9.638, 9.641], [4.008, 5.901, 8.858], [4.914, 11.7, 2.736], [13.332, 0.703, 10.591], [4.79, 9.986, 5.0], [8.578, 4.736, 0.224], [4.246, 0.59, 3.661], [5.495, 11.736, 7.167], [8.874, 7.606, 0.044]], "Sn": [[13.145, 11.38, 10.174], [1.676, 10.321, 6.565], [3.238, 13.567, 8.648], [6.302, 12.002, 13.07], [13.408, 6.213, 4.977], [7.828, 7.184, 8.108], [11.708, 3.311, 10.043], [11.272, 3.396, 1.926], [2.103, 12.167, 0.304], [13.467, 6.638, 9.028], [0.343, 5.214, 13.596], [6.038, 3.799, 4.761], [0.097, 0.028, 6.035]]}}, "run_times": ["melt and quench on a learned NEP in LAMMPS, and an anneal on PET-MAD-S 1.6, 6 runs (100 atoms): 865 to 915 s each on 4 vCPUs (Intel Xeon).", "r²SCAN+rVV10 relaxation in VASP, 6 runs (100 atoms): 607 to 2,841 s each on 16 vCPUs (AMD EPYC, Intel Xeon).", "r²SCAN response to a field in VASP, 4 runs (100 atoms): 2,411 to 5,548 s each on 16 vCPUs (AMD EPYC, Intel Xeon).", "r²SCAN+rVV10 force constants in VASP, 4 runs (100 atoms): 430 to 770 s each on 16 vCPUs (AMD EPYC, Intel Xeon).", "r²SCAN+rVV10 elastic constants in VASP, 6 runs (100 atoms): 503 to 1,219 s each on 16 vCPUs (AMD EPYC, Intel Xeon).", "HSE06 levels in VASP, 4 runs (100 atoms): 139 to 270 s each on 16 vCPUs (AMD EPYC, Intel Xeon).", "r²SCAN optical spectrum in VASP, 4 runs (100 atoms): 383 to 882 s each on 16 vCPUs (AMD EPYC, Intel Xeon)."]}